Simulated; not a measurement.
{"guest": "Sc", "face": "Ir(100)", "about": "Sc in place of Ir, from the face inwards. That bears on whether it gathers at the face of a growing film of Ir, or is buried in it. The real clean face rebuilds into a denser layer, for which this cell has no room.", "method": "Plane-wave PAW DFT in VASP 6.6.1, with its usual datasets at 450 eV. rev-vdW-DF2 made the structures, from the proposals of the learned potential PET-MAD. RPBE, BEEF-vdW and r²SCAN+rVV10 are single points on those, with all lengths scaled to each one's own lattice. The face is an ideal one, in a small cell with no other defect, and energies are electronic unless they say otherwise. The slab is Ir48, 9.6 Å thick with its lowest 16 atoms held, in a cell of 0.60 nm² by 23.2 Å. Its k-mesh is 3×3 for structures and 5×5 for energies, which are extrapolated from a Gaussian smearing of 0.2 eV, and have a dipole correction. The slab's runs have no spin, and each state was tested for a magnet from one start in rev-vdW-DF2. Against rev-vdW-DF2's, lengths are +0.7% in RPBE, +0.6% in BEEF-vdW, -0.4% in r²SCAN+rVV10. The guest is counted from solid Sc, and the atom that it replaces from solid Ir.", "search": "One Ir atom was replaced in each of 3 of its planes. At each site, PET-MAD relaxed 32 starts up to 1.5 Å off the site, and DFT the lowest one or two that stayed within 2.4 Å of it and left the other atoms on theirs. Any structure in which whole planes of the film had slid was set aside, even if lower, since these values are for the unfaulted film. The guest may be lower between the atoms, on top of the face, or where a neighbour has filled the site, none of which is sought here, and nor is any barrier.", "known_errors": ["Our check against measurements, mostly quoted ones, had only lone atoms in pure metals, with no halogen and only two on a lattice site. It added the interstitials' zero-point energies. For the deepest H's energy against the enthalpy of solution in the bulk, in 14 cases (H), rev-vdW-DF2 was off by a mean 0.11 eV (24% of their mean size), and by 21% in the changes between them, which met our mark. The first figure is 42% in RPBE, 52% in BEEF-vdW and 23% in r²SCAN+rVV10. For the face's state against the deepest, beside the enthalpy of segregation, in 15 cases (C, S, Si and H), rev-vdW-DF2 was off by a mean 0.29 eV (23% of their mean size), and by 56% in the changes between them, which missed our mark. The first figure is 25% in RPBE, 25% in BEEF-vdW and 30% in r²SCAN+rVV10. Those on a lattice site were off by 0.70 eV (50%) and 0.75 eV (79%), against measurements that we had marked beforehand as weak.", "In random samples, the differences between a case's states and tops moved by a mean 0.01 eV (1% of their mean size) and at most 0.10 eV, in 174 cases, with two more k-points each way in rev-vdW-DF2. Lone atoms' formation energies then moved by a mean 0.01 eV (1% of their mean size) and at most 0.14 eV, in 171 cases. The Bader charges' grid wasn't tested.", "Our DFT code, a second code with its own datasets, differed on the energies between states and tops by a mean 0.02 eV (1% of their mean size) and at most 0.14 eV, in 122 cases, and in r²SCAN+rVV10 by a mean 0.02 eV (1% of their mean size) and at most 0.15 eV, in 122 cases. It didn't repeat the formation energies.", "On lattice sites, a larger slab moved those differences in rev-vdW-DF2 by a mean 0.11 eV (13% of their mean size) and at most 0.53 eV, in 18 cases, and the formation energies by a mean 0.09 eV (5% of their mean size) and at most 0.59 eV, in 20 cases.", "Between the atoms, a larger slab moved those differences in rev-vdW-DF2 by a mean 0.08 eV (4% of their mean size) and at most 0.37 eV, in 9 cases, and the formation energies by a mean 0.05 eV (4% of their mean size) and at most 0.20 eV, in 9 cases.", "With three times the starts, on the same potential, 1 of 119 states and 1 of 15 tops were new or over 0.05 eV lower."], "sites": [{"site_under_the_outermost_atoms_Å": 0.0, "the_guest_lies": "in the site", "formation_energy_eV": {"rev-vdW-DF2": -3.02, "RPBE": -2.76, "BEEF-vdW": -2.83, "r²SCAN+rVV10": -3.21, "range": "0.45 eV, 15% of their mean size", "signs": "agree"}, "energy_over_that_at_3.8_Å_eV": {"rev-vdW-DF2": -1.06, "RPBE": -0.98, "BEEF-vdW": -0.91, "r²SCAN+rVV10": -1.13, "range": "0.22 eV, 22% of their mean size", "signs": "agree"}, "in_rev-vdW-DF2": {"move_off_the_site_Å": 0.42, "height_over_the_clean_face's_outermost_atoms_Å": 0.42, "nearest_neighbours_Å": {"Ir": [2.82, 2.83, 2.83, 2.83, 2.91, 2.91, 2.91, 2.92]}, "bader_charge_e": 1.5, "largest_move_of_a_film_atom_Å": 0.06, "it_and_its_neighbours_Å": "Sc 0.00 0.00 0.42; Ir -1.97 -1.97 -0.01; Ir -1.97 1.97 -0.01; Ir 1.98 -1.97 -0.01; Ir 1.98 1.98 -0.01; Ir -1.90 0.00 -1.78; Ir 0.00 -1.90 -1.78; Ir 0.00 1.90 -1.78; Ir 1.90 0.00 -1.78"}}, {"site_under_the_outermost_atoms_Å": 1.8, "the_guest_lies": "in the site", "formation_energy_eV": {"rev-vdW-DF2": -2.28, "RPBE": -2.09, "BEEF-vdW": -2.27, "r²SCAN+rVV10": -2.43, "range": "0.34 eV, 15% of their mean size", "signs": "agree"}, "energy_over_that_at_3.8_Å_eV": {"rev-vdW-DF2": -0.32, "RPBE": -0.31, "BEEF-vdW": -0.35, "r²SCAN+rVV10": -0.35, "range": "0.04 eV, 12% of their mean size", "signs": "agree"}, "in_rev-vdW-DF2": {"move_off_the_site_Å": 0.03, "height_over_the_clean_face's_outermost_atoms_Å": -1.8, "nearest_neighbours_Å": {"Ir": [2.66, 2.66, 2.66, 2.66, 2.75, 2.75, 2.75, 2.75, 2.77, 2.77, 2.77, 2.77]}, "bader_charge_e": 1.46, "largest_move_of_a_film_atom_Å": 0.04, "it_and_its_neighbours_Å": "Sc 0.00 0.00 -1.80; Ir 1.92 0.00 0.04; Ir -1.92 0.00 0.04; Ir 0.00 -1.92 0.04; Ir 0.00 1.92 0.04; Ir -1.95 1.95 -1.82; Ir -1.95 -1.95 -1.82; Ir 1.95 1.95 -1.82; Ir 1.95 -1.95 -1.82; Ir 0.00 1.95 -3.77; Ir 1.95 0.00 -3.77; Ir 0.00 -1.95 -3.77; Ir -1.95 0.00 -3.77"}}, {"site_under_the_outermost_atoms_Å": 3.8, "the_guest_lies": "in the site", "formation_energy_eV": {"rev-vdW-DF2": -1.96, "RPBE": -1.78, "BEEF-vdW": -1.92, "r²SCAN+rVV10": -2.08, "range": "0.30 eV, 16% of their mean size", "signs": "agree"}, "in_rev-vdW-DF2": {"move_off_the_site_Å": 0.0, "height_over_the_clean_face's_outermost_atoms_Å": -3.77, "nearest_neighbours_Å": {"Ir": [2.74, 2.74, 2.74, 2.74, 2.76, 2.76, 2.76, 2.76, 2.76, 2.76, 2.76, 2.76]}, "bader_charge_e": 1.46, "largest_move_of_a_film_atom_Å": 0.06, "it_and_its_neighbours_Å": "Sc 0.00 0.00 -3.77; Ir 1.94 0.00 -5.70; Ir 0.00 -1.94 -5.70; Ir 0.00 1.94 -5.70; Ir -1.94 0.00 -5.70; Ir -1.95 1.95 -3.75; Ir -1.95 -1.95 -3.75; Ir 1.95 1.95 -3.75; Ir 1.95 -1.95 -3.75; Ir -1.92 0.00 -1.79; Ir 0.00 1.92 -1.79; Ir 0.00 -1.92 -1.79; Ir 1.92 0.00 -1.79"}}], "run_times": ["rev-vdW-DF2 single points on a crystal at several volumes in VASP, 2 runs (1 to 2 atoms): 359 to 442 s each on 16 vCPUs (AMD EPYC).", "RPBE single points on a crystal at several volumes in VASP, 2 runs (1 to 2 atoms): 35 to 56 s each on 16 vCPUs (AMD EPYC).", "BEEF-vdW single points on a crystal at several volumes in VASP, 2 runs (1 to 2 atoms): 226 to 589 s each on 16 vCPUs (AMD EPYC, Intel Xeon).", "r²SCAN+rVV10 single points on a crystal at several volumes in VASP, 2 runs (1 to 2 atoms): 80 to 231 s each on 16 vCPUs (AMD EPYC).", "a search with the learned potential PET-MAD, 4 runs (48 atoms): 35 to 48 s each on 16 vCPUs (AMD EPYC, Intel Xeon).", "rev-vdW-DF2 relaxation of a slab in VASP, with the learned potential PET-MAD choosing the steps, 5 runs (48 atoms): 438 to 837 s each on 16 vCPUs (AMD EPYC, Intel Xeon).", "rev-vdW-DF2 single point on a slab in VASP, with Bader's charges by critic2, 4 runs (48 atoms): 389 to 581 s each on 16 vCPUs (AMD EPYC, Intel Xeon).", "RPBE, BEEF-vdW and r²SCAN+rVV10 single points on a slab in VASP, 4 runs (48 atoms): 2,249 to 3,727 s each on 16 vCPUs (AMD EPYC).", "rev-vdW-DF2 test for spin in VASP, 4 runs (48 atoms): 863 to 3,689 s each on 16 vCPUs (AMD EPYC, Intel Xeon)."]}